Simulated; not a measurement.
{"formula": "La6RuPt2", "space_group": "P2_1/c", "property": "electric field gradients and quadrupole couplings", "method": {"name": "r²SCAN", "program": "dft", "known_error": "These runs use's own PAW data, which differ from the ground state's."}, "notes": ["The gradients are for atoms at rest. Vzz is the tensor's principal value of largest size. A coupling is the size of eQVzz/h, for the isotope's tabulated quadrupole moment Q (Stone, IAEA, INDC(NDS)-0833, 2021). A site's number counts its element's sites in the structure's order.", "Spin–orbit coupling is left out, which can move the gradients at and beside Pt. In our tests it moved some heavy elements' by next to nothing, and Bi's in Bi₂Se₃ by over half.", "At La1, La2, La3 and Ru, a coarser mesh of k-points may change the gradient by up to a quarter, or by 0.04 × 10²¹ V/m² where it is small.", "We haven't compared a gradient at Pt with measurement, so the known error doesn't cover it."], "structure": {"cell": {"a": 7.012, "b": 7.537, "c": 12.254, "beta": 119.65}, "sites": [["La", "4e", 0.0828, 0.0563, 0.2456], ["La", "4e", 0.2564, 0.6847, 0.0815], ["La", "4e", 0.3817, 0.1829, 0.0652], ["Ru", "2a", 0, 0, 0], ["Pt", "4e", 0.33, 0.1086, 0.7803]], "relaxed_in": "r²SCAN", "starting_structure": "a calculated one from the Alexandria database"}, "values": {"sites": {"La1": {"Vzz_1e21_V_per_m2": -10.4, "asymmetry": 0.46, "isotope": "139La", "quadrupole_coupling_size_MHz": 51.8, "highest_NQR_line_MHz": 10.8}, "La2": {"Vzz_1e21_V_per_m2": 5.78, "asymmetry": 0.35, "isotope": "139La", "quadrupole_coupling_size_MHz": 28.8, "highest_NQR_line_MHz": 6.09}, "La3": {"Vzz_1e21_V_per_m2": -6.33, "asymmetry": 0.7, "isotope": "139La", "quadrupole_coupling_size_MHz": 31.5, "highest_NQR_line_MHz": 6.4}, "Ru": {"Vzz_1e21_V_per_m2": 2.34, "asymmetry": 0.77, "isotope": "101Ru", "quadrupole_coupling_size_MHz": 26.0, "highest_NQR_line_MHz": 7.14}, "Pt": {"Vzz_1e21_V_per_m2": -20.1, "asymmetry": 0.14, "Vzz_axis": "at 72° to its shortest bond (to La)"}}}, "ground_state": {"method": "r²SCAN", "program": "dft", "energy_above_hull_meV_per_atom": 25, "magnetic_order": "none"}, "notes_on_the_results": {"notes": ["Among the atoms of Pt, Vzz lies along 2 different directions.", "By Löwdin's projections in the DFT code, Pt's d orbitals hold 8.98 electrons, and dxy + dx²−y² − (dxz + dyz)/2 − dz² is −0.04, with z along the axis of Vzz. These counts move charge from anions to cations, so they compare only between sites with like neighbours, and to about 0.03 electron. A positive imbalance makes Vzz more positive, but uneven p orbitals, which aren't counted, often outweigh it.", "The gradient at Pt is what is left of large parts that cancel."]}, "run_times": {"this_property": ["r²SCAN single point with electric field gradients (18 atoms, 336 k-points): 88 s on 16 vCPUs (Intel Xeon).", "r²SCAN single point with electric field gradients on a coarser k-mesh as a check (18 atoms, 168 k-points): 70 s on 4 vCPUs (Intel Xeon).", "r²SCAN single point (18 atoms, 168 k-points): 44 s on 16 vCPUs (AMD EPYC).", "Together these used 40 vCPU-minutes."]}}